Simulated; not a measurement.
{"formula": "Sc5Ni4Rh", "space_group": "P4/mmm", "property": "orbital make-up of the electronic states", "method": {"name": "r²SCAN, with Löwdin's projections of the states", "program": "our DFT code", "known_error": "In our tests on 61 crystals, our DFT code and VASP agreed within 0.05 eV on a centre and 1 point on a share nine times in ten, but another choice of orbitals often changes a share by 10 to 60% of itself, and typically moves a centre by 0.1 eV, or by 0.3 for an early metal's d and 0.7 for a metal's p."}, "notes": ["Our DFT code projects the states on free atoms' orbitals, made orthogonal by Löwdin's method, and our own script averages over energy, so counts and shares are approximate.", "A shell's centre is the mean energy of the middle 80% of its filled states, over all its element's atoms, and its marks are the means around their 10% and 90% points. Its count includes its share of the bonds, so a formally empty shell has one too.", "Energies are from the Fermi level, and states are counted down to −12 eV, or −17 for Sc 3d. A shell may have gaps between its marks, so its centre is a mean and needn't be a level. Weight in a distant band can pull a mark far out, and the centre too.", "Densities of states are of both spins, and are converged to about 5%, except beside narrow peaks and in dips. Those at the Fermi level are averaged over about 0.1 eV, so beside a steep edge they take in its tail.", "The rest of the states lies in shells that aren't named, such as most elements' outer s, or in no orbital, as between the atoms. Most metals' empty p shells aren't projected on, so their neighbours' counts and shares take in part of that weight.", "The d shell of Sc is wide enough to take in part of the neighbours' states, so its weight in the filled states and at the Fermi level can be too high."], "values": {"filled_shells": {"Sc 3d": {"electrons_per_atom": 1.9, "centre_eV": -2.3, "lower_mark_eV": -3.9, "upper_mark_eV": -0.5}, "Ni 3d": {"electrons_per_atom": 8.9, "centre_eV": -2.11, "lower_mark_eV": -2.9, "upper_mark_eV": -1.2}, "Rh 4d": {"electrons_per_atom": 8.4, "centre_eV": -2.92, "lower_mark_eV": -4.0, "upper_mark_eV": -1.7}}, "states_at_the_fermi_level_per_eV_per_atom": 0.57, "mean_states_per_eV_per_atom_in_ranges_from_the_fermi_level": {"−1.5 to 0 eV": 0.59, "−0.3 to 0 eV": 0.6, "0 to 0.3 eV": 0.58, "0 to 1.5 eV": 0.92}, "shares_at_the_fermi_level_percent": {"Sc 3d": 41, "Ni 3d": 30, "Rh 4d": 4, "the rest": 26}, "states_at_the_fermi_level_per_eV_per_atom_of_its_element": {"Sc 3d": 0.46, "Ni 3d": 0.43, "Rh 4d": 0.21}}, "structure": {"cell": {"a": 3.157, "c": 15.833}, "sites": [["Sc", "1a", 0, 0, 0], ["Sc", "2g", 0, 0, 0.1983], ["Sc", "2g", 0, 0, 0.3966], ["Ni", "2h", 0.5, 0.5, 0.0994], ["Ni", "2h", 0.5, 0.5, 0.2976], ["Rh", "1d", 0.5, 0.5, 0.5]], "relaxed_in": "r²SCAN", "starting_structure": "a calculated one from the Alexandria database"}, "ground_state": {"method": "r²SCAN", "program": "our DFT code", "energy_above_hull_meV_per_atom": 3, "magnetic_order": "none"}, "notes_on_the_results": {"notes": ["Within 1.5 eV of the Fermi level the density of states, per eV and atom and averaged over about 0.1 eV, is highest (1.71) at +1.25 eV. It stays above half of that from +0.78 to +1.43 eV. Within 1.5 eV of the Fermi level it is lowest (0.39) at −0.85 eV."]}, "run_times": {"this_property": ["Our DFT code, r²SCAN single point with density of states (10 atoms, 363 k-points, 2,205-point k-mesh for the density of states): 18 s on 16 vCPUs (AMD EPYC)."]}}